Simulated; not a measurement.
{"reaction": "Zr(NMe2)4(AsH3) → Zr(NMe2)4 + AsH3", "what": "Loss of AsH3 from (arsine)tetrakis(dimethylamido)zirconium as a neutral molecule, in the gas", "ligands": {"NMe2": "dimethylamido", "AsH3": "arsine"}, "about": "Each species is calculated as one uncharged molecule in vacuum, in its lowest form found, whatever its form in a real solid, liquid or vapour. Molecules are chosen to fill series, and some have never been made.", "series": ["Loss of AsH3 from M(NMe2)4(AsH3) as a neutral molecule, in the gas", "Loss of L from Zr(NMe2)4L as a neutral molecule, in the gas", "Loss of AsH3 from Zr(AsH3)Z4 as a neutral molecule, in the gas"], "method": {"program": "The DFT code, in Gaussian basis sets, with all electrons and scalar relativity (X2C).", "structures": "Shapes, conformers and spins were searched with the learned potential OrbMol-v2. The lowest few of each spin were then relaxed in PBE0-D3(BJ), which also gave the harmonic vibrations. That used x2c-TZVPPall on C and H, and the energies' basis on other atoms.", "energies": "Single points on those structures, each with a search for lower electronic states, in x2c-TZVPPall (quadruple zeta from K on) with added diffuse functions, and with no counterpoise correction. Open shells are unrestricted, and so is a singlet where that lowers it. Each species has the spin that is lowest in ωB97M-V, which is the main method. ωB97M(2) is a double hybrid.", "CCSD(T)": "On restricted Hartree–Fock orbitals, in x2c-TZVPPall, plus MP2's change on going to x2c-QZVPPall with added diffuse functions. Hf to Hg instead have cc-pwCVTZ-PP and cc-pwCVQZ-PP, with core potentials. The valence is correlated, with any shells just under it, and the rest is frozen. It isn't extrapolated to a complete basis.", "thermal_terms": "An ideal gas at 1 bar, of rigid rotors with PBE0-D3(BJ)'s unscaled harmonic vibrations. The entropy of modes under about 100 cm⁻¹ is damped by Grimme's formula. Only one conformer counts, so entropies and free energies of floppy molecules are rough. All the methods share these terms, and the spin–orbit shift.", "charges_and_bond_orders": "Intrinsic charges and spin populations come from the DFT code's own form of intrinsic atomic orbitals, and bond orders are Wiberg–Mayer indices in similar orbitals.", "spin_orbit_coupling": "Its shift is that of self-consistent two-component PBE0, in a triple-zeta basis with spin–orbit core potentials on heavy atoms. A light degenerate radical has its first-order lowering instead, and a free F, Cl or Br atom has its hydride's shift plus that lowering (an atom's from the DFT code's built-in PBE atom)."}, "check_against_measurements": "This reaction counts as unchecked, as the check had too few cases like it. On 25 measured binding enthalpies of neutral ligands (mostly CO on transition metals, and amines and ethers on group 13), ωB97M-V is off by a mean of 13 kJ/mol (12%), and misses the marks that were set beforehand.", "check_of_the_search": "Of 139 random reactions that were searched again, with 2.5 times the effort and other random starts, 0 of 263 species and 2 of 32 saddles came out over 4 kJ/mol lower. The largest fall in a barrier was 41 kJ/mol (13%). The reaction enthalpies moved by a mean of 0.1 kJ/mol (0.04%). That leaves out 1 whose repeat hadn't ended.", "products_less_reactants": {"enthalpy_at_298_K_kJ_per_mol": {"ωB97M-V": 14.7, "PBE0-D3(BJ)": 16.0, "r²SCAN-D4": 11.3, "ωB97M(2)": 13.0, "CCSD(T)": 15.4}, "agreement": "The 5 values agree on its sign. They span 5 kJ/mol, or 32% of ωB97M-V's.", "its_parts_kJ_per_mol": {"ωB97M-V electronic energy": 20.3, "spin–orbit shift": 0.0, "PBE0-D3(BJ) zero-point energy": -4.4, "heating to 298 K": -1.2}, "PBE0-D3(BJ)_entropy_at_298_K_J_per_mol_K": 125, "ωB97M-V_Gibbs_energy_at_1_bar_kJ_per_mol": {"298 K": -23, "500 K": -50, "700 K": -77}, "D3(BJ)_dispersion's_part_of_PBE0's_value_kJ_per_mol": 20.0}, "the_broken_bond_in_PBE0-D3(BJ)": {"ligand": "AsH3", "binds": "not bonded to the centre", "distances_Å": {"Zr–As": 3.985}, "bond_order": 0.02, "ligand's_intrinsic_charge_e": 0.0, "ligand's_Bader_charge_e": 0.0, "electronic_energy_to_part_the_unrelaxed_fragments_kJ_per_mol": 24, "their_relaxation_afterwards_kJ_per_mol": {"the rest": -3, "the ligand": 0}}, "ceilings_on_the_rate": {"method": "A rough ceiling, as no path was searched: the equilibrium constant, times the rate at which the two products would rejoin if every collision of hard spheres 5 Å across did so, and at most kT/h. A barrier to rejoining, a change of spin or the need to line up makes the real rate lower, perhaps by powers of ten. It's the forward rate alone, in the high-pressure limit, so a small molecule at a reactor's pressure can be far slower, and a surface far faster. The rates aren't checked against measurements, and an error of 10 kJ/mol changes one 8-fold at 300 °C. The methods share their entropies, whose error can be tenfold too, and isn't in the spread.", "200 °C": "In every method it's at the cap that kT/h sets, 10^13.0 per s, so the energies don't limit it.", "300 °C": "In every method it's at the cap that kT/h sets, 10^13.1 per s, so the energies don't limit it.", "400 °C": "In every method it's at the cap that kT/h sets, 10^13.1 per s, so the energies don't limit it."}, "species": [{"species": "Zr(NMe2)4(AsH3)", "name": "(arsine)tetrakis(dimethylamido)zirconium", "formula": "C8H27AsN4Zr", "spin": "singlet", "starts_relaxed": {"by the learned potential": 48, "by DFT, until clearly higher": 4}, "in_PBE0-D3(BJ)": {"bonds_to_the_centre": [{"ligand": "NMe2", "count": 2, "distances_Å": {"Zr–N": 2.067}, "bond_order": 0.89, "relaxed_force_constant_N_per_m": 249, "ligand's_intrinsic_charge_e": -0.37}, {"ligand": "NMe2", "count": 1, "distances_Å": {"Zr–N": 2.049}, "bond_order": 0.96, "relaxed_force_constant_N_per_m": 284, "ligand's_intrinsic_charge_e": -0.33}, {"ligand": "NMe2", "count": 1, "distances_Å": {"Zr–N": 2.038}, "bond_order": 0.99, "relaxed_force_constant_N_per_m": 279, "ligand's_intrinsic_charge_e": -0.32}, {"ligand": "AsH3", "count": 1, "binds": "not bonded to the centre", "distances_Å": {"Zr–As": 3.985}, "bond_order": 0.02, "ligand's_intrinsic_charge_e": 0.0}], "angles_degrees": {"N–Zr–N": [106, 107, 109, 110, 112, 114]}, "centre's_charge_e": {"intrinsic": 1.39, "Bader": 2.39}, "dipole_moment_D": 0.17, "highest_filled_level_eV": -5.74, "orbital_gap_eV": 5.34, "zero_point_energy_kJ_per_mol": 912.7, "entropy_at_298_K_J_per_mol_K": 722, "strongest_harmonic_infrared_bands_[cm⁻¹,km/mol]": [[984, 526], [2179, 192], [2957, 454], [2964, 495], [2991, 342]], "atoms_Å": "Zr 0.000 0.000 0.000; C -1.580 -2.385 1.299; N -0.867 -1.870 0.159; C -0.928 -2.771 -0.963; H -1.170 -3.348 1.640; H -2.644 -2.553 1.073; H -1.526 -1.687 2.138; H -0.390 -2.365 -1.826; H -1.964 -2.954 -1.284; H -0.481 -3.750 -0.735; C -2.544 0.796 -1.569; N -1.138 1.031 -1.357; C -0.615 2.026 -2.259; H -2.913 0.019 -0.895; H -2.753 0.469 -2.599; H -3.140 1.703 -1.392; H -1.105 3.001 -2.119; H 0.457 2.169 -2.100; H -0.761 1.741 -3.312; C 3.134 0.385 -0.085; N 1.922 -0.024 -0.743; C 2.172 -0.561 -2.054; H 3.668 1.157 -0.660; H 2.920 0.799 0.903; H 3.833 -0.455 0.051; H 2.678 0.170 -2.703; H 1.236 -0.833 -2.554; H 2.804 -1.462 -2.026; C 0.657 0.346 2.858; N -0.106 0.955 1.798; C -0.816 2.131 2.223; H 1.183 -0.551 2.504; H 0.020 0.032 3.698; H 1.422 1.027 3.261; H -1.380 2.556 1.392; H -0.131 2.905 2.598; H -1.524 1.908 3.035; As 2.233 -3.087 1.167; H 2.397 -3.160 -0.337; H 3.303 -4.147 1.394; H 1.133 -4.131 1.165"}}, {"species": "Zr(NMe2)4", "name": "tetrakis(dimethylamido)zirconium (TDMAZ)", "formula": "C8H24N4Zr", "spin": "singlet", "starts_relaxed": {"by the learned potential": 32, "by DFT, until clearly higher": 2}, "in_PBE0-D3(BJ)": {"bonds_to_the_centre": [{"ligand": "NMe2", "count": 4, "distances_Å": {"Zr–N": 2.047}, "bond_order": 0.94, "relaxed_force_constant_N_per_m": 269, "ligand's_intrinsic_charge_e": -0.34}], "angles_degrees": {"N–Zr–N": [108, 109, 110, 111]}, "centre's_charge_e": {"intrinsic": 1.39, "Bader": 2.39}, "dipole_moment_D": 0.2, "highest_filled_level_eV": -5.68, "orbital_gap_eV": 5.37, "zero_point_energy_kJ_per_mol": 851.0, "entropy_at_298_K_J_per_mol_K": 625, "strongest_harmonic_infrared_bands_[cm⁻¹,km/mol]": [[541, 218], [984, 569], [1287, 212], [2960, 1021], [2992, 412]], "atoms_Å": "Zr 0.000 0.000 0.000; C -2.975 0.766 -0.880; N -1.595 0.504 -1.180; C -1.305 0.581 -2.590; H -3.282 1.771 -1.206; H -3.647 0.049 -1.376; H -3.153 0.695 0.195; H -1.902 -0.133 -3.176; H -0.250 0.349 -2.787; H -1.496 1.584 -3.000; C 2.268 -2.052 -0.642; N 0.865 -1.734 -0.676; C 0.091 -2.760 -1.329; H 2.686 -2.181 -1.652; H 2.837 -1.256 -0.154; H 2.462 -2.985 -0.092; H -0.968 -2.485 -1.364; H 0.164 -3.724 -0.803; H 0.422 -2.931 -2.364; C 2.409 1.508 1.038; N 1.392 1.513 0.017; C 1.496 2.656 -0.850; H 2.286 0.649 1.708; H 2.371 2.412 1.664; H 3.422 1.449 0.613; H 0.708 2.642 -1.607; H 1.401 3.602 -0.295; H 2.463 2.687 -1.374; C -1.067 0.834 2.648; N -0.641 -0.333 1.916; C -0.687 -1.531 2.709; H -0.995 1.735 2.028; H -2.113 0.753 2.982; H -0.451 1.009 3.543; H -0.350 -2.388 2.124; H -0.043 -1.458 3.599; H -1.704 -1.745 3.067"}}, {"species": "AsH3", "name": "arsine", "formula": "H3As", "smiles": "[AsH3]", "spin": "singlet"}], "notes_on_the_results": {"remarks": ["In the lowest form found, AsH3 is only loosely held, over 1.3 times the sum of the covalent radii from the centre."]}, "run_times": ["search over shapes, conformers and spins, with the learned potential OrbMol-v2, 3 runs (4 to 41 atoms): 18 to 1,193 s each on 4 vCPUs (AMD EPYC).", "PBE0-D3(BJ) relaxations and vibrations, in the DFT code, 2 runs (37 to 41 atoms): 526 to 1,722 s each on 16 vCPUs (AMD EPYC).", "single points in four functionals, with PBE0's charges and bond orders, in the DFT code, 2 runs (37 to 41 atoms): 180 to 266 s each on 16 vCPUs (AMD EPYC).", "PBE0-D3(BJ) relaxations and vibrations, in the DFT code (4 atoms): 25 s on 4 vCPUs (AMD EPYC).", "single points in four functionals, with PBE0's charges and bond orders, in the DFT code (4 atoms): 11 s on 4 vCPUs (AMD EPYC).", "PBE0 single points without and with spin–orbit coupling, in the DFT code, 2 runs (37 to 41 atoms): 14 to 53 s each on 16 vCPUs (AMD EPYC).", "CCSD(T) in a triple-zeta basis, and MP2 in a quadruple-zeta one, in the DFT code, 2 runs (37 to 41 atoms): 71 to 185 s each on one H200.", "PBE0 single points without and with spin–orbit coupling, in the DFT code (4 atoms): 3 s on 4 vCPUs (AMD EPYC).", "CCSD(T) in a triple-zeta basis, and MP2 in a quadruple-zeta one, in the DFT code (4 atoms): 5 s on 4 vCPUs (AMD EPYC).", "PBE0-D3(BJ) single points of the two unrelaxed fragments, in the DFT code (37 atoms): 25 s on 16 vCPUs (AMD EPYC)."]}